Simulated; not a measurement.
{"formula": "Mn(SeO4)2", "space_group": "C2/m", "property": "lattice thermal conductivity", "of": {"temperature_K": 300}, "method": {"name": "the phonons' Boltzmann equation with three-phonon, four-phonon and isotope scattering but none by spins, and wave-like tunnelling between branches, on forces from r²SCAN+rVV10", "program": "The DFT code, and phono3py 4.13, with our own scripts for the force constants, the four-phonon rates and the isotopes' scattering", "known_error": "In our test of r²SCAN+rVV10 near 300 K on 14 crystals of layers or chains, and none of molecules, it was typically a factor of 1.4 from the measured value, and mostly too high. None of those was a metal or a magnet, or held hydrogen. Our first tests had four-phonon rates from the quartic constants alone. With this record's method, on r²SCAN's or r²SCAN+rVV10's forces from the DFT code, 68 crystals' conductivities near 300 K lay a median of 12% above their measured values, and missed them by a factor of 1.3 on average. Most of those have no molecular ion."}, "notes": ["The crystal is taken as perfectly ordered, and any mixing of its elements on one kind of site, as in a solid solution, would usually lower the conductivity, and greatly if their masses differ widely.", "The conductivity is a mean over directions, for the perfect lattice as it is at 0 K, whether or not that survives to this temperature.", "The force constants were fitted to the forces in 64 randomly displaced supercells, with Born charges found by perturbation theory with PBEsol+U, on the crystal as relaxed in that, with a U of 3.9 eV on Mn.", "Across weak bonds the value is the least sure: in three layered crystals, other random supercells moved it by 11 to 24%, and the ratio of the best direction to the worst by up to 37%.", "The forces are those of the antiferromagnetic state that was calculated, at 0 K. Heat that the spins carry is left out, and so is their scattering of phonons. That scattering would lower the lattice's part, above all where the spins are disordered. In our test at 300 K, MnF₂, MnO and MnTe, and NiO and Fe₂O₃ with a U, came out at 0.7 to 1.4 times their measured conductivities, but Cr₂O₃ at 3.4 times.", "The strongest bonds set the cubic forces' share, which says little of a loosely held atom.", "The carriers' medians are weighted by the heat that each mode carries, and that of the free path needn't be the product of the other two. These medians follow whichever modes still carry the heat, so more scattering can raise them.", "The carriers' speed along a direction is only its part that way, and the figures that name no direction are of the mean.", "Branches are counted from the lowest at each wavevector.", "The phonons' mesh has 770 wavevectors, and a listed mode's share of the heat is that of all its equivalent wavevectors together. The modes nearest Γ also stand for the longer waves that the mesh misses, so their shares, and those of the lowest frequencies, depend on the mesh. The four-phonon rates are sampled at random, so the lifetime and share of a mode that is scattered mostly that way can be far off.", "Tunnelling between branches is in the conductivity, and is left out of the shares of the heat and of the medians.", "An element's sites are numbered in the order in which the structure lists them.", "The heat capacity and the diffusivity too are the vibrations' alone.", "Wavevectors q are in the reciprocal axes of the conventional cell.", "The remaining notes are on the crystal's structure and ground state.", "Without a U, the gap in r²SCAN+rVV10 of a compound with moments on an open d shell can be several times too narrow.", "r²SCAN+rVV10 can choose the wrong magnetic order, or give one to a crystal that really has none."], "caution": "The crystal's structure or ground state is in some doubt; see the notes after the results.", "values": {"conductivity_W_per_m_K": 2.8, "conductivity_by_axis_W_per_m_K": {"a": 1.1, "b": 0.51, "c": 6.9}, "principal_conductivities_W_per_m_K": [0.51, 0.96, 6.9], "isotopically_pure_conductivity_W_per_m_K": 2.8, "conductivity_in_100_nm_grains_W_per_m_K": 2.5, "conductivity_by_axis_within_one_100_nm_grain_W_per_m_K": {"a": 1.1, "b": 0.48, "c": 6.1}, "frequency_below_which_heat_is_carried_in_100_nm_grains_cm-1": {"50%": 86, "90%": 424}, "percent_of_heat_by_the_lowest_three_branches_in_100_nm_grains": 40, "lattice_thermal_diffusivity_mm2_per_s": 1.3, "isochoric_heat_capacity_MJ_per_m3_K": 2.19, "heat_carriers": {"median_free_path_nm": 6.1, "median_speed_km_per_s": 2.5, "median_lifetime_ps": 2.0, "percent_of_heat_capacity_that_carries_half_the_heat": 4.1}, "heat_carriers_along_the_best_direction": {"median_speed_km_per_s": 3.1, "median_lifetime_ps": 1.9, "percent_of_heat_capacity_that_carries_half_the_heat": 3.0}, "heat_carriers_along_the_worst_direction": {"median_speed_km_per_s": 0.88, "median_lifetime_ps": 2.6, "percent_of_heat_capacity_that_carries_half_the_heat": 1.5}, "frequency_below_which_heat_is_carried_cm-1": {"50%": 83, "90%": 413}, "percent_of_heat_by_frequency_cm-1": {"0 to 100": 57, "100 to 200": 18, "200 to 300": 9, "300 to 400": 5, "400 to 500": 3, "500 to 600": 5, "over 600": 2}, "percent_of_heat_by_branch": {"1": 9, "2": 12, "3": 24, "4": 11, "5": 8, "6": 5, "7 to 33": 30}, "modes_that_carry_the_most_heat": [{"branch": 3, "at": "q = (0, 1/7, 1/11)", "equivalent_wavevectors": 4, "frequency_cm-1": 42, "speed_km_per_s": 5.9, "lifetime_ps": 9.6, "percent_of_heat": 3.1}, {"branch": 3, "at": "q = (1/5, 0, −1/11)", "equivalent_wavevectors": 2, "frequency_cm-1": 40, "speed_km_per_s": 5.7, "lifetime_ps": 15, "percent_of_heat": 2.6}, {"branch": 3, "at": "q = (0, 0, 1/11)", "equivalent_wavevectors": 2, "frequency_cm-1": 41, "speed_km_per_s": 6.1, "lifetime_ps": 13, "percent_of_heat": 2.5}, {"branch": 3, "at": "q = (1/5, 1/7, −1/11)", "equivalent_wavevectors": 4, "frequency_cm-1": 42, "speed_km_per_s": 5.2, "lifetime_ps": 10, "percent_of_heat": 2.5}, {"branch": 3, "at": "q = (0, 2/7, 1/11)", "equivalent_wavevectors": 4, "frequency_cm-1": 46, "speed_km_per_s": 5.1, "lifetime_ps": 4.8, "percent_of_heat": 0.9}, {"branch": 3, "at": "q = (1/5, 1/7, 1/11)", "equivalent_wavevectors": 4, "frequency_cm-1": 48, "speed_km_per_s": 5.4, "lifetime_ps": 3.9, "percent_of_heat": 0.9}, {"branch": 3, "at": "q = (2/5, 1/7, −1/11)", "equivalent_wavevectors": 4, "frequency_cm-1": 47, "speed_km_per_s": 4.3, "lifetime_ps": 6.0, "percent_of_heat": 0.8}, {"branch": 2, "at": "q = (0, 0, 1/11)", "equivalent_wavevectors": 2, "frequency_cm-1": 14, "speed_km_per_s": 2.3, "lifetime_ps": 29, "percent_of_heat": 0.8}], "heat_capacity_weighted_anharmonic_linewidth_percent_of_frequency": 2.6, "cubic_forces_at_classical_thermal_displacements_percent_of_harmonic": 16, "four_phonon_percent_of_heat_carrying_phonons_scattering": 18, "tunnelling_percent_of_conductivity": 6}, "structure": {"cell": {"a": 9.315, "b": 6.88, "c": 4.669, "beta": 99.77}, "sites": [["Mn", "2a", 0, 0, 0], ["Se", "4i", 0.2017, 0, 0.6599], ["O", "4i", 0.1675, 0, 0.2967], ["O", "4i", 0.373, 0, 0.7568], ["O", "8j", 0.1035, 0.1778, 0.7924]], "relaxed_in": "r²SCAN+rVV10", "starting_structure": "a calculated one from the Alexandria database"}, "ground_state": {"method": "r²SCAN+rVV10", "program": "dft", "energy_above_hull_meV_per_atom": 172, "magnetic_order": "antiferromagnetic"}, "notes_on_the_results": {"notes": ["The isotopes' scattering is by Tamura's formula, with each atom's density of modes from our own sum over 30,303 wavevectors, in place of phono3py's widths.", "The four-phonon rates are our own sum of the golden rule. Beside the quartic constants, their amplitude has the cubic ones in second order, which cancel much of the quartic term where stiff bonds swing.", "Resonances, which the three-phonon rates already count, are subtracted from the four-phonon ones, and a rate that then falls below zero is set to zero.", "The direction of the lowest principal value lies along b.", "The conductivity would be 26% higher without four-phonon scattering, and 7% lower in the relaxation-time approximation.", "Our own correction for the longest sound waves, which phono3py's mesh samples poorly, gives 6% of the conductivity.", "The grains' walls are taken to scatter every phonon. The conductivity in grains includes 0.17 W/(m K) of tunnelling, which was calculated again with the walls' scattering added to the modes' widths. The values by axis within one grain include tunnelling.", "Tunnelling isn't calculated again for the mean values without four-phonon scattering and with one isotope of each element, but is held at 0.17 W/(m K).", "By the fitted force constants, the lowest optical mode at Γ is 63 cm⁻¹, moving the atoms mostly along b, with 53% of its kinetic energy on O (33% on O2 and 14% on O3) and 47% on Se; and the lowest mode of the waves that double the cell, at q = (1/2, 1/2, 0), is 21 cm⁻¹, with 46% of its kinetic energy on Se, 37% on O (19% on O3) and 17% on Mn. Under 40 cm⁻¹ the fit can be off by tens of cm⁻¹, and can hide a weak instability. A mode can be low because its atoms are heavy, so these shares needn't show which atom is held most loosely.", "A separate calculation of its harmonic spectrum, by frozen waves, found no imaginary mode at its own wavevectors.", "The remaining notes are on the crystal's structure and ground state.", "The crystal's relaxation moved far from the starting structure."]}, "run_times": {"this_property": ["Drawing of randomly displaced supercells: 2 s on 4 vCPUs (AMD EPYC).", "r²SCAN+rVV10 single point, 68 runs (spin-polarised): from 11 s (66 atoms, 4 k-points) to 63 s (110 atoms, 2×2×2 k-mesh) on 16 vCPUs, summing to 32 min.", "PBEsol+U single point (22 atoms, 36 k-points, spin-polarised): 16 s on 4 vCPUs (AMD EPYC).", "PBEsol+U relaxation, 3 runs (22 atoms, spin-polarised): from 11 s (36 k-points, 2 steps) to 39 s (36 k-points, 23 steps) on 16 vCPUs (AMD EPYC), summing to 74 s.", "PBEsol+U single point with band energies, 3 runs (22 atoms, 120 k-points, spin-polarised): from 16 s (bands at 15 k-points) to 28 s (bands at 84 k-points) on 16 vCPUs (AMD EPYC), summing to 61 s.", "PBEsol+U DFPT permittivity and Born charges with their ground state (22 atoms, 45 k-points, further k-points of its own for the field's response, spin-polarised): 51 s on 16 vCPUs (AMD EPYC).", "phono3py and our own script, phonon Boltzmann transport with three-phonon scattering and randomly sampled four-phonon processes, after a fit of force constants to given forces (11 atoms, 770 three-phonon q-points): 15 min on 16 vCPUs (AMD EPYC).", "Together these used 13 vCPU-hours."]}}